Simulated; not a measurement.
{"formula": "Nb2NiS6", "space_group": "C2/m", "property": "relaxed structure and formation energy", "method": {"name": "r²SCAN+rVV10", "program": "dft", "known_error": "On layered crystals in our tests, it missed measured formation enthalpies by 0.08 eV per atom and volumes by 1.9% on average. Its competing phases and elements may have used one too. Put on one zero, their energies agreed within 0.13 meV per atom in nine of ten, but about one magnetic run in fifty ended in another state."}, "notes": ["A learned potential took the relaxation's first steps, and DFT finished it. No distortion of lower symmetry was looked for, except any that an order of spins or orbitals brings, so the crystal may be unstable against one.", "The hull is built from a list of measured and predicted phases of these elements, in the same method. Most of those were relaxed by a learned potential and then loosely by DFT, which in a few left the potential's cell as it was.", "In our tests the cohesive energies of 22 transition metals missed by 0.4 eV per atom on average, and a compound carries its elements' errors in proportion.", "The states at the Fermi level are averaged over about 0.1 eV.", "A label such as S1 counts that element's sites, in the structure's order.", "The formation energy is relative to ferromagnetic fcc Ni, bcc Nb and orthorhombic S₈.", "Our list of phases has no other structure of this formula, so none was compared."], "structure": {"cell": {"a": 11.901, "b": 3.283, "c": 9.881, "beta": 117.76}, "sites": [["Ni", "2a", 0, 0, 0], ["Nb", "4i", 0.3178, 0, 0.7115], ["S", "4i", 0.0065, 0, 0.2256], ["S", "4i", 0.2071, 0, 0.1171], ["S", "4i", 0.3418, 0, 0.4619]], "relaxed_in": "r²SCAN+rVV10", "before_relaxation": {"source": "a calculated one from the Open Quantum Materials Database", "space_group": "C2/m", "cell": {"a": 13.112, "b": 3.281, "c": 10.447, "beta": 122.5}, "sites": [["Ni", "2a", 0, 0, 0], ["Nb", "4i", 0.3213, 0, 0.7113], ["S", "4i", 0.0123, 0, 0.2191], ["S", "4i", 0.1992, 0, 0.1249], ["S", "4i", 0.3346, 0, 0.4696]]}}, "values": {"formation_energy_eV_per_atom": -0.968, "energy_above_hull_meV_per_atom": 14, "cohesive_energy_eV_per_atom": 5.07, "band_gap_eV": 0.0, "states_at_fermi_level_per_eV_per_atom": 0.17, "unenhanced_sommerfeld_coefficient_mJ_per_K2_per_mol_of_atoms": 0.4, "density_g_per_cm3": 4.25, "volume_Å3_per_atom": 18.98, "magnetic_order": "none", "dimensions_of_bonding": 2, "is_polar": false, "nearest_neighbours_Å": {"Ni–S": 2.18, "Nb–S": 2.47}, "neighbours": {"Ni": "4 S (2 at 2.18 and 2 at 2.19 Å) and 4 Nb at 3.12 Å [NiS₄ square]", "Nb": "7 S at 2.47 to 2.61 Å and 2 Ni at 3.12 Å", "S1": "1 Ni at 2.19 Å and 2 Nb at 2.50 Å", "S2": "1 Ni at 2.18 Å and 2 Nb at 2.47 Å", "S3": "3 Nb (2 at 2.49 and 1 at 2.61 Å)"}, "shortest_distances_of_other_pairs_Å": {"Ni–Ni": 3.28, "Nb–Nb": 3.28}, "lowest_mixture_of_other_formulas": [{"formula": "Nb2Ni3S8", "space_group": "Pbam", "share_of_atoms": 0.413, "formation_energy_eV_per_atom": -0.867, "structure_is_by_analogy": true}, {"formula": "NbS3", "space_group": "P2_1/m", "share_of_atoms": 0.381, "formation_energy_eV_per_atom": -0.973, "structure_is_from": "the Materials Project"}, {"formula": "NiNb4S8", "space_group": "P6_3/mmc", "share_of_atoms": 0.206, "formation_energy_eV_per_atom": -1.228, "structure_is_from": "the Materials Project"}], "energy_above_that_mixture_meV_per_atom": 14}, "notes_on_the_results": {"notes": ["Through its 4 S, Ni shares edges with 4 Nb. Through its 7 S, Nb shares faces with 2 Nb, and edges with 2 Ni and 2 Nb.", "The strongest bonds, judged by their lengths, form layers, and the shortest contact between those is S–S at 3.36 Å.", "The relaxed crystal is itself among the listed phases, one built by analogy with a form of Nb₂PdS₆.", "No lower state came from starting with parallel or opposed spins.", "It has no gap, as the valence and conduction bands overlap, by at least 0.43 eV."]}, "run_times": {"relaxation_and_ground_state": ["The learned potential PET-OMat, first guess at the structure, which DFT may not use (9 atoms): 7 s on 4 vCPUs (Intel Xeon).", "r²SCAN+rVV10 single point, 3 runs (9 atoms): from 8 s (54 k-points, spin-polarised) to 10 s (240 k-points, light settings) on 4 vCPUs (AMD EPYC), summing to 28 s.", "r²SCAN+rVV10 single point, 7 runs (light settings): from 7 s (9 atoms, 225 k-points, spin-polarised) to 27 s (18 atoms, 120 k-points, spin-polarised) on 16 vCPUs (AMD EPYC), summing to 86 s.", "r²SCAN+rVV10 relaxation, 3 runs (9 atoms): from 12 s (225 k-points, 5 steps) to 18 s (240 k-points, 9 steps) on 16 vCPUs (AMD EPYC), summing to 46 s.", "r²SCAN+rVV10 single point with band energies, 4 runs (9 atoms, 288 k-points): from 7 s (bands at 68 k-points) to 27 s (bands at 1,215 k-points) on 16 vCPUs (AMD EPYC), summing to 55 s.", "Together these used 52 vCPU-minutes."]}}